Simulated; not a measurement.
{"material": "amorphous SiO₂/largely crystalline HfO₂ with an oxide layer of 50% Ge and 50% Zr", "family": "dipole layers between amorphous silica and largely crystalline hafnia", "design": {"dopant": "Ge", "codopant": "Zr", "share": 50}, "added_cations_1e14_per_cm2": {"Ge": 3.63, "Zr": 3.63}, "method": "Learned potentials made this structure. NEP89 quenched the two films, and PET-MAD relaxed them, and then, with every mass set to 25 u, melted the middle of the stack at 5000 K, held it at 3200 K for 4.5 ps, cooled it to 1400 K in 9 ps and then to 100 K, and relaxed it. r²SCAN at 500 eV (PAW, Γ point, dipole correction) then relaxed it for up to 12 steps, towards 0.12 eV/Å. Atoms tagged 0 stayed where the potentials put them, and those tagged 2 moved as one body. The undoped stacks' and crystalline oxides' values were calculated beforehand in the DFT code, with the same PAW files. A threshold shift is the vacuum step of a blank, which is the same stack with a layer of HfO₂, less this stack's.", "check_against_measurements": "This method missed its check: for six elements, differences between mean shifts were 0.32 V off, where 0.25 was allowed and predicting no change gives 0.44. That supports a large change's direction, and not its size. The other quantities are unchecked. No measured shift was compared for Ge. No measured shift was compared for Zr.", "limits": "There is no silicon channel, gate metal or fixed charge, and the layer was put at the interface by hand. The potentials have no explicit long-range electrostatics. PET-MAD's energies favour large dipoles more than r²SCAN's do, so it probably exaggerates differences between layers. The slab's free faces can set its gap. The melt's height is fixed by an assumed volume for each oxide, which the added thickness mostly repeats.", "note": "This is one small glass. Its step scatters from glass to glass by 0.6 to 1.2 V, depending on the layer, so only the mean of many is a prediction. A state's shares are as the DFT code divides it among the atoms, and another division would give other shares.", "zero_of_the_shifts": "The blank only adds HfO₂ to HfO₂, which should shift nothing, yet its vacuum step lies 0.26 ± 0.05 V from that of the stack with no layer, for an unknown cause. So the zero of these shifts is unsure by about that much, and those from the blank were mostly more negative than the measured ones. This layer's mean shift is negative from the blank and positive from the stack with no layer, so the calculation doesn't show which way it moves a threshold.", "threshold_shift_of_all_cells_V": {"mean": -0.046, "standard_error": 0.062, "cells": 127, "mean_from_the_stack_with_no_layer": 0.218}, "r2SCAN": {"vacuum_step_hafnia_less_silica_eV": -0.441, "slab_gap_eV": 3.238, "highest_filled_state_shares": {"O": 0.96, "Si": 0.0, "Hf": 0.04, "Ge": 0.0, "Zr": 0.0}, "lowest_empty_state_shares": {"O": 0.53, "Si": 0.13, "Hf": 0.04, "Ge": 0.26, "Zr": 0.03}, "threshold_shift_V": -1.13, "largest_force_left_eV_per_angstrom": 0.102, "dopants": {"Ge": {"effective_coordination_number": 3.87, "oxygen_bond_angstrom": 1.756, "share_of_its_oxygens_on_Si": 0.38, "share_of_its_oxygens_on_Hf": 0.5}, "Zr": {"effective_coordination_number": 4.69, "oxygen_bond_angstrom": 2.051, "share_of_its_oxygens_on_Si": 0.22, "share_of_its_oxygens_on_Hf": 0.5}}, "Si_O_Si_bridges": 41, "oxygens_on_one_Si": 16, "O_O_bonds": 0}, "structure_from_the_learned_potentials": {"cell_angstrom": [10.5, 10.5, 29.0], "elements": "O Si Si O O Si Si O O Si O O O O O O Si Si O O O O O Si O O O O O Si O O Si Si Si O O O O O Si O Si O O Si O Si O O O O O O Si Si Si O Si O Si O O O O O Si Si Si O O O O O O O Hf O O Hf Hf O Hf O Hf O O Hf O O O Hf O O Hf O Hf O O Hf O O O O Hf O O O Hf Hf O O O Hf O Hf O Hf O O O Hf O Hf O Hf O O O Hf O O Hf O O Hf O Hf O O O Hf O O Ge O Zr Ge O Zr O O O Zr O O O O O O Zr Ge Ge O O O O O", "tags": "011101101001001000001100111100000101100011010011010001100011010011011000122121121211212112122221111211222212211222212111211221121211122122112122111111111111111111111111", "positions_angstrom": [[3.617, 1.126, 7.31], [0.408, 2.538, 18.449], [5.449, 1.721, 11.018], [5.14, 0.342, 10.134], [2.63, 7.328, 5.483], [6.926, 7.416, 11.617], [1.346, 1.278, 10.677], [6.095, 4.151, 5.72], [6.594, 8.95, 11.197], [1.507, 3.139, 6.106], [9.418, 0.23, 5.937], [1.747, 8.368, 9.771], [2.141, 4.634, 5.867], [0.182, 6.115, 5.929], [6.144, 2.846, 10.065], [10.441, 2.784, 5.774], [6.279, 2.517, 5.91], [1.749, 6.162, 6.259], [7.219, 9.412, 6.789], [8.988, 1.961, 7.86], [1.869, 10.419, 11.475], [10.062, 7.085, 13.746], [2.459, 2.173, 5.209], [8.832, 9.543, 6.89], [6.938, 4.208, 16.005], [3.365, 5.217, 11.0], [10.279, 7.146, 10.993], [3.704, 8.087, 11.245], [9.32, 8.074, 6.494], [2.61, 7.685, 8.579], [4.846, 8.746, 6.25], [6.202, 2.205, 7.509], [6.778, 5.261, 6.711], [6.35, 9.744, 9.837], [9.443, 6.507, 6.865], [10.305, 1.173, 10.113], [7.581, 0.394, 9.7], [1.699, 2.822, 7.701], [9.465, 6.393, 8.497], [7.808, 2.2, 5.459], [0.509, 6.886, 12.401], [5.6, 6.466, 11.346], [3.26, 8.761, 6.026], [9.436, 4.699, 10.745], [5.09, 1.649, 5.194], [9.194, 1.832, 6.235], [2.532, 1.5, 9.632], [2.25, 8.833, 11.222], [9.324, 9.931, 8.388], [7.843, 6.787, 10.447], [3.969, 6.852, 8.892], [2.619, 8.9, 7.504], [6.53, 4.688, 8.21], [1.561, 8.151, 12.549], [7.69, 1.325, 13.209], [3.077, 2.262, 8.337], [6.088, 8.315, 7.156], [6.265, 6.781, 6.666], [9.277, 6.191, 10.103], [1.895, 2.51, 17.331], [3.602, 1.123, 5.679], [1.373, 2.716, 11.585], [8.343, 5.433, 6.366], [1.749, 6.509, 7.867], [4.083, 2.432, 11.534], [6.37, 1.355, 12.266], [5.746, 3.326, 8.588], [9.039, 0.84, 9.078], [4.191, 6.617, 10.6], [5.972, 8.356, 8.789], [3.092, 10.142, 5.176], [4.138, 3.494, 8.437], [8.029, 4.376, 18.726], [0.175, 7.863, 21.8], [0.224, 9.614, 23.755], [7.485, 1.014, 18.219], [1.59, 9.612, 22.28], [9.119, 6.642, 19.517], [6.77, 9.796, 20.151], [6.838, 2.606, 22.299], [2.606, 9.584, 18.441], [5.427, 0.86, 21.81], [8.822, 0.766, 19.688], [1.66, 2.852, 19.714], [9.43, 4.356, 23.391], [6.808, 7.836, 17.733], [8.282, 9.61, 23.82], [9.885, 4.773, 19.874], [5.449, 5.137, 18.141], [7.95, 4.355, 22.012], [4.685, 6.286, 15.986], [6.838, 6.106, 22.298], [3.025, 9.61, 23.814], [8.284, 6.11, 23.82], [1.589, 2.611, 22.277], [1.528, 9.384, 20.122], [7.486, 7.895, 19.512], [3.737, 0.274, 19.459], [9.673, 2.412, 16.84], [6.842, 9.608, 22.294], [0.188, 9.467, 14.79], [0.979, 1.565, 14.822], [5.468, 2.606, 23.771], [5.423, 4.355, 21.812], [1.588, 6.112, 22.28], [2.704, 7.863, 21.996], [0.109, 0.821, 18.434], [7.953, 7.858, 22.007], [9.428, 7.858, 23.39], [6.195, 4.301, 19.66], [3.877, 8.079, 18.062], [5.424, 7.851, 21.812], [8.283, 2.605, 23.824], [9.431, 0.859, 23.389], [5.469, 6.104, 23.771], [5.287, 8.304, 16.546], [0.173, 4.361, 21.799], [5.558, 0.855, 19.434], [6.681, 6.173, 20.266], [1.295, 7.844, 17.924], [0.226, 2.612, 23.756], [10.135, 3.752, 12.346], [1.896, 10.325, 16.676], [4.172, 4.36, 23.392], [5.468, 9.608, 23.761], [6.979, 0.426, 16.296], [1.03, 6.04, 20.197], [2.707, 0.86, 21.994], [3.338, 8.336, 15.502], [4.172, 7.859, 23.392], [0.111, 4.239, 18.126], [1.564, 5.931, 15.482], [0.001, 0.597, 16.27], [2.703, 4.364, 21.996], [0.224, 6.11, 23.757], [0.278, 7.853, 19.66], [0.178, 0.866, 21.798], [4.173, 0.858, 23.391], [5.321, 10.326, 17.319], [6.843, 2.392, 20.237], [7.955, 0.858, 22.004], [8.714, 4.198, 16.862], [3.026, 2.611, 23.807], [3.026, 6.113, 23.812], [2.971, 3.347, 18.556], [8.759, 10.057, 16.193], [2.679, 6.605, 16.989], [10.434, 5.791, 14.964], [8.386, 10.335, 13.204], [8.606, 8.814, 14.353], [4.232, 3.374, 16.269], [2.943, 3.734, 13.664], [9.688, 2.616, 19.74], [2.78, 2.399, 15.171], [3.527, 0.716, 14.517], [2.842, 5.037, 18.149], [6.631, 9.159, 15.246], [8.779, 2.362, 12.608], [9.187, 9.238, 19.552], [9.307, 6.025, 16.259], [2.218, 9.709, 14.722], [3.03, 3.76, 11.963], [5.344, 4.707, 16.469], [7.553, 7.512, 13.086], [1.017, 5.371, 12.477], [7.21, 1.609, 14.731], [4.563, 2.841, 19.154], [9.873, 4.277, 14.286]]}, "structure_after_r2SCAN": {"cell_angstrom": [10.5, 10.5, 29.0], "elements": "O Si Si O O Si Si O O Si O O O O O O Si Si O O O O O Si O O O O O Si O O Si Si Si O O O O O Si O Si O O Si O Si O O O O O O Si Si Si O Si O Si O O O O O Si Si Si O O O O O O O Hf O O Hf Hf O Hf O Hf O O Hf O O O Hf O O Hf O Hf O O Hf O O O O Hf O O O Hf Hf O O O Hf O Hf O Hf O O O Hf O Hf O Hf O O O Hf O O Hf O O Hf O Hf O O O Hf O O Ge O Zr Ge O Zr O O O Zr O O O O O O Zr Ge Ge O O O O O", "tags": "011101101001001000001100111100000101100011010011010001100011010011011000122121121211212112122221111211222212211222212111211221121211122122112122111111111111111111111111", "positions_angstrom": [[3.617, 1.126, 7.31], [0.098, 2.377, 18.192], [5.377, 1.717, 10.981], [5.096, 0.336, 10.089], [2.63, 7.328, 5.483], [6.832, 7.354, 11.55], [1.314, 1.234, 10.638], [6.095, 4.151, 5.72], [6.482, 8.903, 11.197], [1.507, 3.139, 6.106], [9.418, 0.23, 5.937], [1.699, 8.34, 9.745], [2.141, 4.634, 5.867], [0.182, 6.115, 5.929], [6.141, 2.825, 10.056], [10.441, 2.784, 5.774], [6.279, 2.517, 5.91], [1.749, 6.162, 6.259], [7.219, 9.412, 6.789], [8.988, 1.961, 7.86], [1.819, 10.372, 11.456], [9.953, 6.99, 13.663], [2.459, 2.173, 5.209], [8.832, 9.543, 6.89], [6.687, 4.186, 15.653], [3.246, 5.214, 10.93], [10.202, 7.121, 10.959], [3.644, 8.045, 11.239], [9.32, 8.074, 6.494], [2.61, 7.685, 8.579], [4.846, 8.746, 6.25], [6.202, 2.205, 7.509], [6.778, 5.261, 6.711], [6.308, 9.731, 9.844], [9.443, 6.507, 6.865], [10.269, 1.141, 10.104], [7.558, 0.355, 9.708], [1.699, 2.822, 7.701], [9.465, 6.393, 8.497], [7.808, 2.2, 5.459], [0.43, 6.809, 12.355], [5.53, 6.381, 11.298], [3.26, 8.761, 6.026], [9.326, 4.666, 10.686], [5.09, 1.649, 5.194], [9.194, 1.832, 6.235], [2.496, 1.439, 9.586], [2.192, 8.783, 11.2], [9.324, 9.931, 8.388], [7.764, 6.794, 10.358], [3.969, 6.852, 8.892], [2.619, 8.9, 7.504], [6.53, 4.688, 8.21], [1.481, 8.086, 12.506], [7.619, 1.24, 13.103], [3.077, 2.262, 8.337], [6.088, 8.315, 7.156], [6.265, 6.781, 6.666], [9.2, 6.172, 10.078], [1.626, 2.382, 17.086], [3.602, 1.123, 5.679], [1.314, 2.686, 11.501], [8.343, 5.433, 6.366], [1.749, 6.509, 7.867], [4.011, 2.469, 11.428], [6.239, 1.33, 12.256], [5.746, 3.326, 8.588], [9.003, 0.828, 9.078], [4.123, 6.578, 10.582], [5.972, 8.356, 8.789], [3.092, 10.142, 5.176], [4.138, 3.494, 8.437], [7.708, 4.172, 18.405], [-0.223, 7.669, 21.521], [-0.174, 9.42, 23.476], [7.256, 0.842, 18.023], [1.192, 9.418, 22.001], [8.77, 6.465, 19.21], [6.379, 9.583, 19.88], [6.44, 2.412, 22.02], [2.245, 9.459, 18.214], [5.029, 0.667, 21.531], [8.559, 0.592, 19.513], [1.334, 2.683, 19.473], [9.032, 4.163, 23.112], [6.478, 7.684, 17.471], [7.884, 9.416, 23.541], [9.537, 4.608, 19.591], [5.18, 4.992, 17.857], [7.552, 4.162, 21.733], [4.403, 6.197, 15.744], [6.44, 5.913, 22.019], [2.627, 9.417, 23.536], [7.886, 5.916, 23.541], [1.191, 2.418, 21.998], [1.162, 9.205, 19.872], [7.138, 7.711, 19.255], [3.399, 0.166, 19.152], [9.409, 2.242, 16.606], [6.444, 9.414, 22.015], [-0.037, 9.386, 14.57], [0.774, 1.435, 14.566], [5.07, 2.412, 23.492], [5.025, 4.161, 21.533], [1.19, 5.919, 22.001], [2.306, 7.669, 21.717], [-0.126, 0.652, 18.196], [7.555, 7.664, 21.728], [9.03, 7.665, 23.111], [5.88, 4.12, 19.372], [3.586, 8.015, 17.789], [5.026, 7.658, 21.532], [7.885, 2.412, 23.545], [9.033, 0.665, 23.11], [5.071, 5.91, 23.492], [5.005, 8.245, 16.263], [-0.225, 4.167, 21.52], [5.246, 0.672, 19.16], [6.342, 5.984, 19.988], [1.001, 7.684, 17.665], [-0.172, 2.418, 23.477], [10.023, 3.671, 12.251], [1.663, 10.204, 16.423], [3.774, 4.166, 23.113], [5.07, 9.414, 23.482], [6.81, 0.292, 16.126], [0.667, 5.863, 19.918], [2.309, 0.666, 21.715], [3.124, 8.271, 15.212], [3.774, 7.665, 23.113], [-0.191, 4.078, 17.861], [1.369, 5.744, 15.347], [-0.219, 0.463, 16.033], [2.305, 4.17, 21.717], [-0.174, 5.916, 23.478], [-0.075, 7.674, 19.377], [-0.22, 0.672, 21.519], [3.775, 0.665, 23.112], [5.098, 10.238, 17.079], [6.512, 2.208, 19.967], [7.557, 0.664, 21.725], [8.436, 4.04, 16.559], [2.628, 2.417, 23.528], [2.628, 5.919, 23.533], [2.66, 3.191, 18.357], [8.565, 9.853, 16.068], [2.469, 6.462, 16.848], [10.231, 5.696, 14.884], [8.245, 10.233, 13.054], [8.449, 8.711, 14.234], [4.026, 3.256, 16.037], [2.798, 3.701, 13.573], [9.38, 2.446, 19.46], [2.565, 2.289, 15.001], [3.335, 0.637, 14.302], [2.566, 4.892, 18.0], [6.422, 9.084, 15.028], [8.699, 2.253, 12.443], [8.85, 9.068, 19.305], [9.044, 5.925, 16.113], [2.009, 9.641, 14.452], [2.915, 3.756, 11.885], [5.098, 4.623, 16.178], [7.445, 7.357, 13.015], [0.923, 5.288, 12.385], [7.235, 1.554, 14.647], [4.261, 2.682, 18.89], [9.666, 4.192, 14.164]]}, "run_times": ["melt and quench of 2 cells with the learned potential PET-MAD, 64 runs (168 atoms): 2,109 to 6,136 s each on 4 vCPUs (AMD EPYC, Intel Xeon).", "r²SCAN relaxation, 128 runs (168 atoms): 109 to 1,569 s each on 16 vCPUs (AMD EPYC, Intel Xeon).", "HSE06 single point, 4 runs (168 atoms): 424 to 1,477 s each on 16 vCPUs (AMD EPYC, Intel Xeon)."]}